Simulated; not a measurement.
{"step": "CHNH* → HCN* + H*", "face": "Mo₅Si₃(110)", "about": "Part of a network of reactions for the thermal atomic layer deposition of Mo5Si3 on itself. The slab was cut from the crystal at rev-vdW-DF2's lattice (a = 9.661, c = 4.905 Å), and is 6.8 Å thick, with its lowest 39% of atoms held and Si outermost. In rev-vdW-DF2 it had the lowest surface energy of 18 endings of 3 low-index faces that aren't polar, each in its smallest cell, at chemical potentials midway between those of the film's equilibria with its two neighbouring solids. In rev-vdW-DF2's tests of this slab with Cl, CO and an adatom, a finer k-mesh than the energies' moved an energy of adsorption by up to 0.01 eV (0.7%), a wider cell (where the site was the same) by 0.010 eV (0.5%), and more held layers by 0.11 eV (5.8%), where the percentages are of those energies' mean size.", "method": "Plane-wave PAW DFT in our DFT code. rev-vdW-DF2 made the structures and vibrations, from starts that learned potentials proposed, and r²SCAN+rVV10, optB88-vdW and RPBE are single points on those structures. optB88-vdW is close kin to rev-vdW-DF2, so their agreement shows little, and RPBE has no dispersion, so it binds large fragments too weakly. A star marks what is adsorbed. Each fragment is alone in its cell on a clean face, where a film that grows is crowded and rough. Energies are electronic, with no zero-point energy unless they say so. The slab is Mo30Si24, with its lowest 21 atoms held, in a cell of 1.01 nm² by 22.5 Å, with a dipole correction. Its k-mesh is 2×2 shifted for structures and 3×3 for energies, which are extrapolated from a Gaussian smearing of 0.2 eV. Each energy had a search for lower electronic states. rev-vdW-DF2's also tested for a magnet, and the other methods have spin only where it found one. Wavenumbers are with the slab held still, so by the reduced mass the stretch of a bond to one of its atoms is too low, by up to about half where that atom is much the lighter. Reactants and products are each at their lowest found, and apart, from runs that aren't among those timed here. Atoms count as bonded within 1.22 times the sum of their covalent radii plus 0.1 Å, and hollows of different stacking aren't told apart.", "search": "The learned potential PET-MAD began 18 scans and 40 guesses with the bonds half made, and refined the lowest, which it also tried at 24 other places. Another learned potential climbed from 32 copies of the lowest tops. DFT tried 4 of the lowest paths, and a lower one may exist. Moves between sites and conformers are taken to be faster than the step. One calculator jumped between all these structures, which is the likely cause of any warning on its trajectory's energy.", "known_errors": ["Against 15 barriers of small molecules on Ru, Rh, Ir and NiAl, derived from measurements (three are those of functionals that match molecular beams, one of them RPBE), the mean absolute error was 0.41 eV (46% of the mean size) in rev-vdW-DF2, 0.50 (55%) in r²SCAN+rVV10, 0.35 (39%) in optB88-vdW and 0.16 (18%) in RPBE. On average rev-vdW-DF2 put the 7 from the gas 0.56 eV (77%) too low, the 5 splittings on the surface 0.29 eV (31%) too low and the 3 recombinations 0.28 eV (22%) too high. In rev-vdW-DF2, 29 differences between them of over 0.2 eV (0.87 on average) were 58% off, and 86% had the right sign. So rev-vdW-DF2 missed our pass mark (0.2 eV and 25%, with differences under 50% off and 85% right in sign). RPBE met it. Trends between faces are barely tested. No measured case had a halogen, a precursor or a large ligand, or was on Mo or a silicide.", "A random 162 steps were searched again on PET-MAD alone, about three times as hard and from another seed. In rev-vdW-DF2 its top was over 0.1 eV lower (about 14% of a typical barrier) in 24, and that much higher in 11. Only 10 of the lower ones were converged saddles that lead to the products, and those were at most 0.5 eV lower.", "As a test of the program alone, VASP made r²SCAN+rVV10 single points on the same structures for 1099 steps of smaller fragments without spin. Its barriers differed from our DFT code's by a mean 0.004 eV (0.6% of their mean size), and by at most 0.03."], "outcome": "The top is a saddle that was converged on DFT's forces, with a negative curvature along its mode. DFT relaxations from its two sides gave the structures before and after it. Those could stop at 0.05 eV/Å, so either may be a shelf and no true minimum.", "top_above_the_reactants_eV": {"rev-vdW-DF2": 1.32, "r²SCAN+rVV10": 1.43, "optB88-vdW": 1.33, "RPBE": 1.33, "range": "0.11 eV, 8% of their mean size (0.11 eV without RPBE)"}, "reaction_energy_eV": {"rev-vdW-DF2": 0.16, "r²SCAN+rVV10": 0.15, "optB88-vdW": 0.16, "RPBE": 0.2, "range": "0.05 eV, 30% of their mean size (0.01 eV without RPBE)", "signs": "agree"}, "rates": {"about": "By transition-state theory, at kT/h over the highest in free energy of the top and the two sides, with no tunnelling, diffusion or count of equivalent paths. Where two fragments meet, a constant is per site, and is to be multiplied by both coverages. The adsorbate's atoms vibrate harmonically on a rigid slab, with imaginary modes and those under 50 cm⁻¹ raised to that, which understates the entropy of what is loosely bound.", "°C": [200, 300, 400], "forward": {"rev-vdW-DF2_zero_point_change_to_the_top_eV": -0.22, "rev-vdW-DF2_prefactor_over_the_top_at_300_°C_per_s": "1.4e+13", "log10_rate_constant_per_s": {"rev-vdW-DF2": [1.3, 3.5, 5.0], "r²SCAN+rVV10": [0.1, 2.5, 4.1], "optB88-vdW": [1.2, 3.4, 4.9], "RPBE": [1.2, 3.4, 4.9], "range": [1.2, 1.0, 0.9], "range_without_RPBE": [1.2, 1.0, 0.9]}}, "backward": {"rev-vdW-DF2_zero_point_change_to_the_top_eV": -0.04, "rev-vdW-DF2_prefactor_over_the_top_at_300_°C_per_s": "6.4e+12", "log10_rate_constant_per_s": {"rev-vdW-DF2": [0.9, 3.0, 4.5], "r²SCAN+rVV10": [-0.5, 1.9, 3.5], "optB88-vdW": [0.8, 2.9, 4.4], "RPBE": [1.2, 3.3, 4.7], "range": [1.7, 1.4, 1.2], "range_without_RPBE": [1.4, 1.1, 1.0]}}}, "in_rev-vdW-DF2": {"apart": {"CHNH*": "C to 1 Mo and 1 Si; N to 2 Mo", "HCN*": "C to 2 Mo; N to 2 Mo and 1 Si", "H*": "H to 2 Mo"}, "along_the_path": {"before": {"eV_against_the_top_on_the_structures_mesh": -1.17, "parting_N3–H4_Å": 1.03, "bonded": "C to 2 Mo; N to 1 Mo and 1 Si"}, "top": {"eV_against_the_top_on_the_structures_mesh": 0.0, "parting_N3–H4_Å": 1.58, "bonded": "C to 2 Mo; N to 1 Mo and 1 Si; H to 1 Si"}, "after": {"eV_against_the_top_on_the_structures_mesh": -0.75, "parting_N3–H4_Å": 3.55, "bonded": "C to 2 Mo; N to 2 Mo and 1 Si; H to 1 Si"}}, "at_the_top": {"bonds_to_the_slab_Å": {"C1–Mo(s)": [2.1, 2.31], "N3–Si(s)": [1.86], "N3–Mo(s)": [2.29], "H4–Si(s)": [1.68]}, "own_bonds_Å": {"C1–H2": 1.1, "C1–N3": 1.35}, "bader_charge_e": -1.43, "bader_charges_e": {"C1": 0.07, "H2": 0.06, "N3": -1.38, "H4": -0.18}, "work_function_eV": {"clean": 4.92, "with_it": 4.77}, "d_band_centre_of_the_bonded_atoms_when_clean_eV": -0.32, "largest_move_of_a_slab_atom_Å": 0.15, "wavenumbers_cm-1": "1137i 246 309 389 414 553 762 833 1116 1160 1222 2967", "structure_Å": "C1 0.00 0.00 0.76; H2 0.31 -0.47 1.71; N3 -1.31 0.27 0.59; H4 -2.39 -0.79 1.02; Mo(s) 1.09 0.69 -0.89; Mo(s) -0.76 -1.28 -1.01; Si(s) -1.83 1.38 -0.82; Si(s) -3.15 -1.97 0.10"}}, "run_times": ["a search for a fragment's poses with the learned potential PET-MAD (58 atoms): 181 s on 16 vCPUs (AMD EPYC).", "a search for a step's saddles with the learned potential PET-MAD (58 atoms): 1,260 s on 16 vCPUs (Intel Xeon).", "rev-vdW-DF2 search for a saddle and its ends in our DFT code, with the learned potential PET-MAD choosing the steps, 2 runs (58 atoms): 270 to 429 s each on 16 vCPUs (AMD EPYC).", "rev-vdW-DF2 relaxation of a slab in our DFT code (54 atoms): 20 s on 16 vCPUs (AMD EPYC).", "rev-vdW-DF2 single point on a slab in our DFT code, with a search for lower electronic states, 3 runs (54 to 58 atoms): 14 to 186 s each on 16 vCPUs (AMD EPYC, Intel Xeon).", "r²SCAN+rVV10 single point on a slab in our DFT code, with a search for lower electronic states, 2 runs (54 to 58 atoms): 97 to 105 s each on 16 vCPUs (Intel Xeon).", "optB88-vdW single point on a slab in our DFT code, with a search for lower electronic states, 2 runs (54 to 58 atoms): 19 to 31 s each on 16 vCPUs (AMD EPYC).", "RPBE single point on a slab in our DFT code, with a search for lower electronic states, 2 runs (54 to 58 atoms): 16 to 110 s each on 16 vCPUs (AMD EPYC, Intel Xeon).", "searches for saddles and their ends with a learned potential, and not DFT (58 atoms): 11 s on one shared H100.", "rev-vdW-DF2 force constants of an adsorbate by finite differences in our DFT code (58 atoms): 265 s on 16 vCPUs (AMD EPYC)."]}